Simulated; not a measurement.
{"material": "amorphous SiO₂/largely crystalline HfO₂ with an oxide layer of 75% Ba and 25% V", "family": "dipole layers between amorphous silica and largely crystalline hafnia", "design": {"dopant": "V", "codopant": "Ba", "share": 75}, "added_cations_1e14_per_cm2": {"Ba": 5.44, "V": 1.81}, "method": "Learned potentials made this structure. NEP89 quenched the two films, and PET-MAD relaxed them, and then, with every mass set to 25 u, melted the middle of the stack at 5000 K, held it at 3200 K for 4.5 ps, cooled it to 1400 K in 9 ps and then to 100 K, and relaxed it. r²SCAN at 500 eV (PAW, Γ point, dipole correction) then relaxed it for up to 12 steps, towards 0.12 eV/Å. Atoms tagged 0 stayed where the potentials put them, and those tagged 2 moved as one body. The undoped stacks' and crystalline oxides' values were calculated beforehand in the DFT code, with the same PAW files. A threshold shift is the vacuum step of a blank, which is the same stack with a layer of HfO₂, less this stack's.", "check_against_measurements": "This method missed its check: for six elements, differences between mean shifts were 0.32 V off, where 0.25 was allowed and predicting no change gives 0.44. That supports a large change's direction, and not its size. The other quantities are unchecked. No measured shift was compared for Ba. No measured shift was compared for V.", "limits": "There is no silicon channel, gate metal or fixed charge, and the layer was put at the interface by hand. The potentials have no explicit long-range electrostatics. PET-MAD's energies favour large dipoles more than r²SCAN's do, so it probably exaggerates differences between layers. The slab's free faces can set its gap. The melt's height is fixed by an assumed volume for each oxide, which the added thickness mostly repeats.", "note": "This is one small glass. Its step scatters from glass to glass by 0.6 to 1.2 V, depending on the layer, so only the mean of many is a prediction. A state's shares are as the DFT code divides it among the atoms, and another division would give other shares.", "zero_of_the_shifts": "The blank only adds HfO₂ to HfO₂, which should shift nothing, yet its vacuum step lies 0.26 ± 0.05 V from that of the stack with no layer, for an unknown cause. So the zero of these shifts is unsure by about that much, and those from the blank were mostly more negative than the measured ones.", "threshold_shift_of_all_cells_V": {"mean": -1.229, "standard_error": 0.091, "cells": 128, "mean_from_the_stack_with_no_layer": -0.965}, "r2SCAN": {"vacuum_step_hafnia_less_silica_eV": 0.304, "slab_gap_eV": 2.713, "highest_filled_state_shares": {"O": 0.96, "Si": 0.0, "Hf": 0.04, "Ba": 0.0, "V": 0.0}, "lowest_empty_state_shares": {"O": 0.27, "Si": 0.0, "Hf": 0.04, "Ba": 0.01, "V": 0.68}, "threshold_shift_V": -2.228, "largest_force_left_eV_per_angstrom": 0.117, "dopants": {"Ba": {"effective_coordination_number": 5.78, "oxygen_bond_angstrom": 2.767, "share_of_its_oxygens_on_Si": 0.56, "share_of_its_oxygens_on_Hf": 0.5}, "V": {"effective_coordination_number": 3.95, "oxygen_bond_angstrom": 1.708, "share_of_its_oxygens_on_Si": 0.0, "share_of_its_oxygens_on_Hf": 0.75}}, "Si_O_Si_bridges": 43, "oxygens_on_one_Si": 10, "O_O_bonds": 0}, "structure_from_the_learned_potentials": {"cell_angstrom": [10.5, 10.5, 30.0], "elements": "O O O O O Si O Si O O O O Si O Si O Si O Si O O O O Si O Si Si Si O Si O O O Si O Si Si O Si Si O O Si O O Si O Si O O O O O O O Si Si O O O O Si O O O O O O Si O O Si O O O O Hf O Hf Hf Hf Hf O O O O O O O Hf O O O O O O Hf O Hf Hf O O O O O O Hf O O O O Hf O Hf O O O Hf O Hf O O O O Hf O O O O O Hf Hf Hf O O Hf Hf O O Hf O Hf Hf Hf Ba V Ba O O V O O O Ba O Ba O Ba O O O Ba O", "tags": "1110100010101001100111111110100100011111110100100011001110100000010000101121112222212122212111212212111121221121212122222211221222121111121121121111111111111111111", "positions_angstrom": [[4.716, 1.086, 10.809], [2.008, 7.873, 10.054], [6.607, 3.519, 12.687], [7.817, 4.798, 8.138], [9.809, 7.378, 11.309], [1.522, 1.25, 6.387], [5.402, 3.393, 7.881], [4.64, 0.647, 6.518], [6.318, 10.395, 12.393], [2.52, 8.545, 5.567], [4.404, 4.471, 9.919], [1.077, 5.396, 6.868], [4.661, 0.047, 9.542], [9.558, 6.74, 8.099], [8.636, 4.002, 6.982], [9.331, 1.055, 9.268], [2.481, 9.09, 13.349], [3.071, 0.876, 6.273], [10.462, 2.067, 8.74], [5.595, 9.312, 10.096], [9.85, 5.706, 16.408], [7.641, 6.588, 10.093], [4.279, 1.373, 13.394], [0.33, 4.231, 10.862], [1.48, 5.28, 10.796], [0.695, 8.236, 11.041], [4.75, 0.331, 12.296], [1.106, 8.886, 6.284], [5.373, 0.382, 20.406], [4.436, 5.568, 5.886], [0.708, 10.421, 5.824], [0.581, 2.848, 10.01], [4.964, 9.688, 5.884], [10.241, 6.297, 6.68], [1.336, 2.779, 5.781], [6.813, 9.344, 11.216], [6.878, 4.853, 13.529], [8.091, 9.71, 10.354], [2.803, 1.302, 14.148], [9.37, 0.186, 10.664], [2.807, 8.109, 14.587], [9.42, 4.82, 10.133], [2.011, 4.146, 6.414], [0.2, 9.727, 10.645], [1.316, 8.785, 7.911], [4.153, 4.334, 8.366], [0.114, 3.77, 12.459], [5.995, 3.208, 6.357], [0.04, 7.7, 5.902], [4.352, 5.691, 7.507], [0.121, 0.02, 16.107], [9.081, 1.076, 11.92], [7.597, 3.036, 6.251], [9.241, 5.176, 6.012], [3.113, 10.141, 9.506], [0.972, 3.897, 13.864], [8.268, 6.891, 11.606], [9.753, 3.099, 7.723], [7.181, 8.035, 12.094], [5.626, 4.54, 5.492], [3.855, 8.33, 7.806], [4.02, 8.399, 6.176], [4.667, 7.1, 5.44], [5.421, 1.825, 5.752], [1.115, 1.322, 7.932], [3.142, 0.775, 15.609], [2.792, 3.655, 7.767], [5.012, 0.698, 8.102], [2.661, 8.774, 8.828], [3.067, 4.83, 5.372], [1.631, 5.366, 14.099], [8.626, 5.834, 9.068], [7.751, 5.39, 18.802], [3.938, 5.388, 18.59], [2.229, 2.125, 24.627], [9.503, 0.758, 20.933], [2.391, 6.778, 18.895], [0.303, 6.15, 18.979], [7.479, 8.523, 24.2], [2.227, 5.936, 23.105], [0.479, 8.524, 24.202], [0.479, 3.272, 24.202], [7.479, 7.05, 22.812], [9.081, 5.892, 20.982], [0.478, 9.774, 22.618], [9.296, 8.385, 17.505], [0.479, 1.801, 22.812], [5.73, 7.378, 24.626], [0.479, 4.524, 22.619], [1.31, 6.856, 15.635], [9.227, 9.817, 24.573], [8.052, 9.657, 15.329], [2.124, 5.566, 20.825], [9.611, 8.52, 20.502], [9.228, 2.125, 24.626], [1.95, 7.847, 17.23], [3.979, 8.523, 24.203], [7.478, 1.8, 22.812], [3.663, 9.641, 20.207], [5.728, 5.936, 23.104], [7.053, 7.943, 19.138], [7.712, 1.103, 18.68], [3.222, 10.482, 18.509], [1.892, 2.472, 17.087], [2.228, 7.376, 24.628], [0.415, 0.489, 18.757], [5.728, 0.687, 23.102], [9.228, 7.376, 24.627], [5.876, 5.71, 20.817], [6.262, 6.106, 16.887], [3.976, 4.522, 22.621], [0.493, 9.871, 20.524], [7.478, 9.774, 22.616], [8.091, 4.972, 16.775], [3.977, 9.773, 22.619], [4.24, 7.884, 19.269], [2.226, 9.818, 24.576], [2.228, 0.688, 23.103], [0.479, 7.051, 22.813], [9.229, 0.688, 23.101], [5.728, 2.127, 24.627], [5.728, 4.568, 24.578], [9.163, 3.351, 20.594], [10.288, 8.027, 14.985], [7.478, 3.272, 24.202], [3.979, 1.8, 22.813], [5.159, 2.047, 18.081], [3.978, 7.049, 22.816], [7.476, 4.523, 22.619], [2.226, 4.567, 24.579], [8.913, 7.333, 19.225], [9.229, 5.937, 23.103], [7.5, 4.479, 20.603], [7.482, 4.318, 14.976], [0.061, 3.388, 15.1], [1.869, 0.525, 17.208], [0.278, 4.809, 20.48], [9.228, 4.566, 24.576], [2.268, 0.48, 21.018], [5.706, 6.531, 18.918], [5.729, 9.818, 24.575], [9.519, 1.884, 19.275], [0.517, 3.934, 17.098], [3.979, 3.272, 24.203], [3.537, 3.316, 20.32], [9.523, 9.18, 16.014], [8.58, 1.757, 14.221], [6.288, 2.901, 20.271], [3.92, 9.414, 12.519], [6.16, 1.49, 19.279], [5.604, 5.814, 13.793], [9.034, 3.296, 17.505], [8.08, 5.733, 12.704], [4.148, 3.95, 16.355], [1.475, 8.206, 12.452], [5.771, 7.982, 15.113], [1.946, 8.439, 20.133], [3.53, 5.89, 11.868], [1.963, 5.286, 16.821], [0.708, 3.356, 19.154], [2.242, 2.798, 13.874], [6.79, 3.091, 10.34], [1.889, 0.109, 13.484]]}, "structure_after_r2SCAN": {"cell_angstrom": [10.5, 10.5, 30.0], "elements": "O O O O O Si O Si O O O O Si O Si O Si O Si O O O O Si O Si Si Si O Si O O O Si O Si Si O Si Si O O Si O O Si O Si O O O O O O O Si Si O O O O Si O O O O O O Si O O Si O O O O Hf O Hf Hf Hf Hf O O O O O O O Hf O O O O O O Hf O Hf Hf O O O O O O Hf O O O O Hf O Hf O O O Hf O Hf O O O O Hf O O O O O Hf Hf Hf O O Hf Hf O O Hf O Hf Hf Hf Ba V Ba O O V O O O Ba O Ba O Ba O O O Ba O", "tags": "1110100010101001100111111110100100011111110100100011001110100000010000101121112222212122212111212212111121221121212122222211221222121111121121121111111111111111111", "positions_angstrom": [[4.711, 1.235, 10.709], [1.978, 7.949, 10.081], [6.697, 3.782, 12.705], [7.817, 4.798, 8.138], [9.847, 7.534, 11.314], [1.522, 1.25, 6.387], [5.402, 3.393, 7.881], [4.64, 0.647, 6.518], [6.33, 10.599, 12.325], [2.52, 8.545, 5.567], [4.425, 4.495, 9.911], [1.077, 5.396, 6.868], [4.63, 0.106, 9.537], [9.558, 6.74, 8.099], [8.636, 4.002, 6.982], [9.286, 1.072, 9.158], [2.502, 9.473, 13.282], [3.071, 0.876, 6.273], [10.462, 2.067, 8.74], [5.569, 9.39, 10.103], [9.878, 6.367, 16.184], [7.691, 6.666, 10.088], [4.331, 1.706, 13.266], [0.354, 4.281, 10.791], [1.537, 5.266, 10.577], [0.693, 8.444, 11.053], [4.776, 0.592, 12.234], [1.106, 8.886, 6.284], [5.32, 1.345, 20.339], [4.436, 5.568, 5.886], [0.708, 10.421, 5.824], [0.536, 2.826, 10.035], [4.964, 9.688, 5.884], [10.241, 6.297, 6.68], [1.336, 2.779, 5.781], [6.797, 9.494, 11.194], [6.87, 5.156, 13.511], [8.077, 9.8, 10.321], [2.842, 1.738, 14.01], [9.312, 0.33, 10.616], [2.874, 8.552, 14.54], [9.418, 4.841, 10.112], [2.011, 4.146, 6.414], [0.172, 9.915, 10.637], [1.316, 8.785, 7.911], [4.153, 4.334, 8.366], [0.113, 3.999, 12.409], [5.995, 3.208, 6.357], [0.04, 7.7, 5.902], [4.352, 5.691, 7.507], [0.129, 0.755, 15.895], [8.95, 1.329, 11.769], [7.597, 3.036, 6.251], [9.241, 5.176, 6.012], [3.096, 10.164, 9.479], [1.037, 4.332, 13.751], [8.3, 7.066, 11.585], [9.753, 3.099, 7.723], [7.182, 8.192, 12.065], [5.626, 4.54, 5.492], [3.855, 8.33, 7.806], [4.02, 8.399, 6.176], [4.667, 7.1, 5.44], [5.421, 1.825, 5.752], [1.115, 1.322, 7.932], [3.113, 1.31, 15.503], [2.792, 3.655, 7.767], [5.012, 0.698, 8.102], [2.661, 8.774, 8.828], [3.067, 4.83, 5.372], [1.642, 5.823, 13.852], [8.626, 5.834, 9.068], [7.748, 6.226, 18.638], [3.895, 6.317, 18.43], [2.174, 3.105, 24.477], [9.471, 1.677, 20.814], [2.391, 7.708, 18.882], [0.276, 7.011, 18.819], [7.424, 9.503, 24.05], [2.173, 6.917, 22.955], [0.424, 9.504, 24.053], [0.424, 4.253, 24.052], [7.424, 8.03, 22.662], [9.037, 6.825, 20.818], [0.423, 10.755, 22.468], [9.38, 9.092, 17.266], [0.425, 2.782, 22.662], [5.675, 8.358, 24.476], [0.424, 5.504, 22.47], [1.303, 7.462, 15.525], [9.172, 10.797, 24.424], [8.12, 10.275, 15.081], [2.074, 6.487, 20.674], [9.556, 9.457, 20.26], [9.173, 3.105, 24.476], [1.877, 8.505, 17.096], [3.925, 9.503, 24.053], [7.423, 2.78, 22.662], [3.645, 10.551, 20.154], [5.673, 6.916, 22.954], [7.051, 8.806, 18.77], [7.668, 1.977, 18.612], [3.227, 11.277, 18.396], [2.004, 3.194, 17.017], [2.174, 8.356, 24.478], [0.354, 1.35, 18.594], [5.673, 1.667, 22.952], [9.174, 8.356, 24.478], [5.87, 6.68, 20.641], [6.247, 6.786, 16.687], [3.922, 5.503, 22.471], [0.448, 10.785, 20.396], [7.423, 10.754, 22.466], [8.113, 5.678, 16.663], [3.922, 10.753, 22.469], [4.239, 8.775, 19.236], [2.171, 10.798, 24.426], [2.173, 1.668, 22.953], [0.424, 8.031, 22.663], [9.174, 1.668, 22.951], [5.674, 3.107, 24.477], [5.673, 5.548, 24.428], [9.116, 4.274, 20.439], [10.389, 8.723, 14.747], [7.424, 4.252, 24.053], [3.924, 2.781, 22.663], [5.146, 2.862, 17.908], [3.923, 8.029, 22.666], [7.422, 5.504, 22.469], [2.171, 5.548, 24.429], [8.9, 8.196, 19.04], [9.174, 6.917, 22.954], [7.452, 5.393, 20.472], [7.435, 4.752, 15.002], [0.158, 3.894, 15.03], [1.86, 1.271, 17.116], [0.222, 5.708, 20.326], [9.173, 5.546, 24.426], [2.224, 1.436, 20.856], [5.673, 7.414, 18.747], [5.674, 10.798, 24.426], [9.485, 2.763, 19.164], [0.582, 4.605, 16.968], [3.924, 4.252, 24.054], [3.459, 4.2, 20.169], [9.606, 9.861, 15.774], [8.705, 2.298, 14.129], [6.197, 3.865, 20.076], [3.941, 9.703, 12.452], [6.114, 2.391, 19.161], [5.573, 6.1, 13.663], [9.063, 4.052, 17.41], [8.137, 5.969, 12.734], [4.27, 4.758, 16.196], [1.504, 8.539, 12.434], [5.899, 8.512, 14.849], [1.922, 9.36, 20.066], [3.496, 6.027, 11.801], [2.001, 5.888, 16.554], [0.717, 4.207, 19.047], [2.315, 3.237, 13.683], [6.833, 3.137, 10.393], [1.954, 0.512, 13.352]]}, "run_times": ["melt and quench of 2 cells with the learned potential PET-MAD, 64 runs (163 atoms): 2,195 to 5,053 s each on 4 vCPUs (AMD EPYC, Intel Xeon).", "r²SCAN relaxation, 128 runs (163 atoms): 127 to 901 s each on 16 vCPUs (AMD EPYC, Intel Xeon).", "HSE06 single point, 4 runs (163 atoms): 440 to 866 s each on 16 vCPUs (AMD EPYC, Intel Xeon)."]}